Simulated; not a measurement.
{"formula": "Ca3Pd", "space_group": "Pnma", "property": "pair of antisites", "of": {"defect": "Ca and Pd on each other's sites", "charge": 0}, "method": {"name": "r²SCAN supercell, relaxed in a fixed cell", "program": "dft", "known_error": "It wasn't checked against measurement; in our tests larger cells changed it by up to 0.52 eV, and may change it by more where the two atoms aren't neighbours or leave their sites."}, "notes": ["DFT relaxed at least one pair, and any others may have been relaxed only by a learned potential (PET-OMat)."], "caution": "Some of these results are doubtful; see the notes after them.", "values": {"energy_to_exchange_two_nearby_atoms_eV": null}, "structure": {"cell": {"a": 7.716, "b": 9.801, "c": 6.662}, "sites": [["Ca", "4c", 0.0426, 0.25, 0.1456], ["Ca", "8d", 0.1698, 0.0676, 0.6654], ["Pd", "4c", 0.3775, 0.25, 0.9532]], "relaxed_in": "r²SCAN", "starting_structure": "a calculated one from the Materials Project"}, "ground_state": {"method": "r²SCAN", "program": "dft", "energy_above_hull_meV_per_atom": 0, "magnetic_order": "none"}, "notes_on_the_results": {"notes": ["Its energy isn't settled. No pair that was calculated stays exchanged: on relaxing, an atom goes back to its own site."]}, "run_times": {"this_property": ["The learned potential PET-OMat, relaxations of a supercell with an antisite pair, 2 runs (48 atoms): 35 s (4 defect positions) and 36 s (2 defect positions) on 16 vCPUs (AMD EPYC).", "r²SCAN relaxation in a fixed cell, 7 runs (48 atoms, 12 k-points): from 86 s (12 steps) to 18 min (spin-polarised, 2 steps) on 16 vCPUs, summing to 33 min.", "r²SCAN single point, 13 runs: from 64 s (16 atoms, 336 k-points) to 20 min (48 atoms, 12 k-points, spin-polarised) on 16 vCPUs, summing to 84 min.", "r²SCAN single point (16 atoms, 36 k-points): 54 s on 4 vCPUs (Intel Xeon).", "Together these used 32 vCPU-hours.", "Its runs, timed or not, include those on the perfect crystal."]}}